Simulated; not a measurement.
{"subject": "Diffusion of one Bi adatom on 4H-SiC(0001), with one H on each top Si atom", "series": ["Adatoms on 4H-SiC(0001), with one H on each top Si atom, in which the adatom changes"], "substrate": "The cell has C₄₈H₂₄Si₄₈ and one adatom, in 10.65 × 10.65 Å at 120°, and is 26.3 Å high. The slab was cut from the bulk crystal, with 4 bilayers and an H-capped back. The lowest bilayer and its H are held. Its lattice constants are r²SCAN+rVV10's. It ends on a hexagonally stacked bilayer, which is one of this polytype's two sorts of terrace. The clean slab was relaxed in each semilocal method, also from one random shake, which found nothing lower by over 0.02 eV.", "method": {"r²SCAN+rVV10": "Plane-wave PAW in the DFT code, with a cutoff of 510 eV (the middle of a smooth one), 2 × 2 k-points centred on Γ, Gaussian smearing of 0.01 eV extrapolated to zero, and a dipole correction. Spin is collinear, with a free moment. Each site and saddle is converged to 0.03 eV/Å on DFT's own forces, and each saddle's DFT curvature along its path is negative or nearly zero, unless a doubt says otherwise. Forces had an SCF tolerance of 1e-6 eV an atom, which is looser than the default. Each energy had the default, and the program's search for lower electronic states.", "rev-vdW-DF2": "Converged in the same way in the same cell, with a cutoff of 510 eV. r²SCAN+rVV10's points didn't give its barriers, so it had a search of its own, from those paths.", "PBEsol": "Converged in the same way in the same cell, with a cutoff of 510 eV. r²SCAN+rVV10's points didn't give its barriers, so it had a search of its own, from those paths.", "HSE06+D3(BJ)": "Single points on r²SCAN+rVV10's structures, at 510 eV, with the search for lower electronic states. D3 has its published weights, under which its coefficients can jump along a path, so the barriers are HSE06's without it. Only each route's highest saddle was repeated.", "search": "The learned potential PET-MAD-S v1.6.0, corrected to this case's 130 r²SCAN+rVV10 points, proposed the structures. From 6 unlike places it found 9 sites and traced 36 paths between sites. Exchange with the surface's atoms isn't covered. Every energy here is DFT's, but which sites a saddle joins, and the stability of each point in other directions, rest on that corrected potential. Two uncorrected potentials also relaxed starts on and between the surface's caps, and gave no new low site. One more round let routes stop at minima beneath the surface that lie above the lowest site, and gave no clearly lower route on the corrected potential.", "left_out": "The energies have no zero-point or thermal part, and no spin–orbit coupling. The cell is neutral, and the surface has no defects but those named."}, "known_errors": ["Against 87 measured barriers on flat faces, mostly of metals, r²SCAN+rVV10's median error is 26% (0.08 eV), more often too high than too low, which misses our mark of 20%. Between cases that share an adatom or a substrate and differ by over 0.1 eV, it has the right order in 169 of 186 pairs, with a mean error of 47% of the mean difference. The measurements have errors too, and those of different laboratories sometimes differ severalfold. Only 9 of them aren't on metals (Ge(001), Si(001), TiO2(110), graphene), and there the median error is 31% (0.09 eV), or 26% in PBEsol.", "Against 26 measured adsorption energies of metal atoms, nearly all on metals, r²SCAN+rVV10's median error is 26% (0.53 eV; always guessing the measured median gives 15%), and it binds too strongly in 21. That misses our mark of 10%.", "A harder search from other starts, begun on another potential, was made for 19 random cases of this sort (4 slower ones, on the less symmetric faces above all, had not ended, and may do worse). It changed 1 of 18 barriers by over 0.03 eV (+0.12 eV), and 3 more had a value in only one of the searches. Rearranged structures are only met by chance, and it met one over 0.1 eV below the usual search's lowest in 4 of those cases. In one its lowest site was 0.1 eV (3%) lower.", "Thicker or wider slabs of this sort weren't tried with an adatom."], "meanings": "An adsorption energy is from the clean slab and the free atom, and is negative where the atom binds. A barrier for hopping is the highest saddle on the lowest route that was found from the adatom's lowest site to a copy of it, less that site's energy. A structure counts as rearranged, and not as a site, if an atom of the slab has left its place, or if the adatom lies over 2 Å below where it would touch the slab from above (by covalent radii). Hydrogen isn't counted in that height, and at a site the hydrogens may have turned, and one may have left its atom, by up to 4.2 Å.", "doubts": ["Some of these results are doubtful; see the notes after them."], "energies_eV": {"adsorption energy": {"r²SCAN+rVV10": -0.718, "rev-vdW-DF2": -0.938, "PBEsol": -1.027, "HSE06+D3(BJ)": -1.043}}, "not_found": ["r²SCAN+rVV10 has no barrier for hopping in the easiest direction, as it didn't converge on a saddle at the top of the path.", "rev-vdW-DF2 has no barrier for hopping in the easiest direction, as it didn't converge on a saddle at the top of the path.", "PBEsol has no barrier for hopping in the easiest direction, as it didn't converge on a saddle at the top of the path."], "agreement_between_methods": ["The adsorption energy spans 0.325 eV among these 4 methods, or 35% of their mean size.", "They agree on the sign of each energy that more than one of them gives."], "sites_and_saddles_in_r²SCAN+rVV10": {"lowest site": {"nearest_neighbours_A": "1 H at 1.80, 1 Si at 2.71", "height_over_the_clean_slab's_outermost_atom_A": 1.26, "most_displaced_atom_of_the_slab": "H, by 2.12 Å, with its neighbours 1 Bi at 1.80 Å", "adatom's_Bader_charge_e": 0.34, "adatom's_Hirshfeld_moment_muB": 0.83, "cell's_moment_muB": 1.0, "highest_filled_and_lowest_empty_level_at_the_sampled_k_points_from_the_vacuum_eV": {"r²SCAN+rVV10": [-5.37, -3.7], "HSE06+D3(BJ)": [-5.55, -3.51]}, "atoms_around_the_adatom_A": "Bi 0.00 0.00 0.00; H 0.89 -1.55 0.20; Si 0.13 -0.21 -2.70; H -2.56 1.34 -1.27; H 0.12 2.89 -1.27; H -2.56 -1.77 -1.26; H 2.81 1.33 -1.26; H 0.12 -3.34 -1.27; H 2.84 -1.77 -1.27; C -0.76 1.32 -3.36; C -0.76 -1.76 -3.35; C 1.90 -0.22 -3.35; Si -2.54 1.33 -2.76; Si 0.13 2.87 -2.76; Si -2.54 -1.76 -2.75; Si 2.80 1.32 -2.75"}, "other site 1": {"energy_over_the_lowest_site_eV": 0.01, "nearest_neighbours_A": "1 H at 1.80, 1 Si at 2.72", "height_over_the_clean_slab's_outermost_atom_A": 1.28, "most_displaced_atom_of_the_slab": "H, by 2.15 Å, with its neighbours 1 Bi at 1.80 Å", "adatom's_Bader_charge_e": 0.34, "adatom's_Hirshfeld_moment_muB": 0.84, "cell's_moment_muB": 1.0, "highest_filled_and_lowest_empty_level_at_the_sampled_k_points_from_the_vacuum_eV": {"r²SCAN+rVV10": [-5.36, -3.66]}, "atoms_around_the_adatom_A": "Bi 0.00 0.00 0.00; H 1.79 -0.01 0.18; Si 0.20 0.00 -2.71; H -2.48 1.54 -1.29; H -2.47 -1.55 -1.29; H 0.20 3.08 -1.28; H 0.20 -3.09 -1.28; H 2.91 1.57 -1.28; H 2.91 -1.58 -1.28; C -0.68 1.53 -3.38; C -0.68 -1.54 -3.38; C 1.98 0.00 -3.36; Si -2.46 1.54 -2.78; Si -2.46 -1.54 -2.78; Si 0.20 3.07 -2.77; Si 0.20 -3.08 -2.77"}}, "in_the_other_searches": {"rev-vdW-DF2": {"lowest site": {"nearest_neighbours_A": "1 H at 1.81, 1 Si at 2.73", "size_of_the_adatom's_moment_muB": 0.81}}, "PBEsol": {"lowest site": {"nearest_neighbours_A": "1 H at 1.81, 1 Si at 2.70", "size_of_the_adatom's_moment_muB": 0.79}}}, "clean_surface": {"band_edges_on_a_Γ_centred_3x3_mesh_from_the_vacuum_eV": {"r²SCAN+rVV10": [-6.13, -3.29], "HSE06+D3(BJ)": [-6.49, -3.07]}, "the_same_at_the_k_points_of_the_adatom's_runs,_which_can_miss_the_edges": {"r²SCAN+rVV10": [-6.13, -3.29], "HSE06+D3(BJ)": [-6.49, -3.07]}}, "free_atom": {"moment_muB": {"r²SCAN+rVV10": 3.0, "rev-vdW-DF2": 3.0, "PBEsol": 3.0, "HSE06+D3(BJ)": 3.0}}, "notes_on_the_results": {"doubts": ["At the lowest site one Si–H bond has gone from 1.49 to 3.28 Å, with that H 1.80 Å from the adatom. So the adsorption energy includes a partial or whole reaction with the surface, and a hop may break and remake such bonds."]}, "run_times": ["r²SCAN+rVV10 relaxation of a clean slab (120 atoms): 69 s on 16 vCPUs (AMD EPYC).", "search for sites and paths on the learned potential PET-MAD-S v1.6.0 (121 atoms): 473 s on 16 vCPUs (AMD EPYC).", "r²SCAN+rVV10 single points that steer the search in the DFT code, 17 runs (121 atoms): 11 to 26 s each on one H100.", "search for sites and paths on the learned potential PET-MAD-S v1.6.0, corrected to the DFT points so far, 39 runs (121 atoms): 540 to 4,786 s each on 16 vCPUs (AMD EPYC, Intel Xeon).", "r²SCAN+rVV10 points that settle a minimum, and its search for lower states, in the DFT code, 2 runs (121 atoms): 35 to 36 s each on one H100.", "r²SCAN+rVV10 points that settle a saddle, and its search for lower states, in the DFT code, 11 runs (121 atoms): 36 to 211 s each on one H100.", "search for sites between the caps, on the learned potential PET-MAD-S v1.6.0 (121 atoms): 67 s on 16 vCPUs (AMD EPYC).", "search for sites between the caps, on the learned potential PET-OMat-S v1.0.0 (121 atoms): 93 s on 16 vCPUs (AMD EPYC).", "r²SCAN+rVV10 single point of a clean slab, with the search for lower states, in the DFT code (120 atoms): 82 s on 16 vCPUs (AMD EPYC).", "r²SCAN+rVV10 states of a free atom in the DFT code (1 atoms): 66 s on 8 vCPUs (AMD EPYC).", "r²SCAN+rVV10 single point of a clean slab, for its band edges, in the DFT code (120 atoms): 12 s on one H200.", "rev-vdW-DF2 relaxation of a clean slab, 2 runs (120 atoms): 32 to 186 s each on 16 vCPUs (Intel Xeon, Intel Xeon 6975P-C).", "rev-vdW-DF2 single point of a clean slab, with the search for lower states, in the DFT code (120 atoms): 129 s on 16 vCPUs (Intel Xeon).", "rev-vdW-DF2 states of a free atom in the DFT code (1 atoms): 38 s on 8 vCPUs (AMD EPYC).", "rev-vdW-DF2 points that settle a minimum, and its search for lower states, in the DFT code, 3 runs (121 atoms): 24 to 35 s each on one H100.", "rev-vdW-DF2 single points that steer the search in the DFT code, 15 runs (121 atoms): 13 to 32 s each on one H100.", "rev-vdW-DF2 points that settle a saddle, and its search for lower states, in the DFT code, 15 runs (121 atoms): 50 to 196 s each on one H100.", "PBEsol relaxation of a clean slab, 2 runs (120 atoms): 14 to 62 s each on 16 vCPUs (AMD EPYC, Intel Xeon 6975P-C).", "PBEsol single point of a clean slab, with the search for lower states, in the DFT code (120 atoms): 102 s on 16 vCPUs (Intel Xeon).", "PBEsol states of a free atom in the DFT code (1 atoms): 16 s on 8 vCPUs (AMD EPYC).", "PBEsol points that settle a minimum, and its search for lower states, in the DFT code, 2 runs (121 atoms): 29 to 54 s each on one H100.", "PBEsol single points that steer the search in the DFT code, 16 runs (121 atoms): 10 to 25 s each on one H100.", "PBEsol points that settle a saddle, and its search for lower states, in the DFT code, 16 runs (121 atoms): 39 to 264 s each on one H100.", "HSE06+D3(BJ) single point of a clean slab, with the search for lower states, in the DFT code (120 atoms): 382 s on 32 vCPUs (AMD EPYC).", "HSE06+D3(BJ) states of a free atom in the DFT code (1 atoms): 33 s on 8 vCPUs (AMD EPYC).", "HSE06+D3(BJ) single point of a clean slab, for its band edges, in the DFT code (120 atoms): 96 s on 32 vCPUs (AMD EPYC 9755).", "HSE06+D3(BJ) single points, with the search for lower states, in the DFT code (121 atoms): 29 s on one H100."]}